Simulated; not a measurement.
{"formula": "Cs4OF2", "space_group": "Pbam", "property": "spin–orbit splittings at the band edges", "method": {"name": "r²SCAN with spin–orbit coupling", "program": "dft", "known_error": "In our tests on 11 semiconductors with no atom heavier than tellurium, r²SCAN's split-off energies were typically 5% under the measured ones (in Carrier and Wei, arXiv:cond-mat/0403409), while its gaps are usually too narrow, and its spin splittings have had only one test against measurement (Sakano et al., arXiv:1205.3005)."}, "notes": ["The bands, and so the gap, were made self-consistent with spin–orbit coupling, with no atom moved.", "The crystal has an inversion, which with time reversal keeps every level twofold, so no band's spins are split.", "Coordinates of k are in the reciprocal axes of the conventional cell.", "The remaining notes are on the crystal's structure and ground state.", "The gap in r²SCAN+rVV10 is typically 20 to 30% too narrow, by our tests."], "caution": "The crystal's structure or ground state is in some doubt; see the notes after the results.", "values": {"r²SCAN_gap_without_the_coupling_eV": 2.46, "r²SCAN_gap_with_the_coupling_eV": 2.45, "valence_top_at": "zone-boundary point k = (0, 0, 0.5)", "conduction_bottom_at": "Γ", "valence_spin_splitting_meV": 0, "valence_spin_splitting_coefficient_α_eV_Å": 0, "conduction_spin_splitting_meV": 0, "conduction_spin_splitting_coefficient_α_eV_Å": 0}, "structure": {"cell": {"a": 7.493, "b": 12.502, "c": 4.236}, "sites": [["Cs", "4g", 0.1221, 0.2097, 0], ["Cs", "4h", 0.2496, 0.9619, 0.5], ["O", "2a", 0, 0, 0], ["F", "4h", 0.0966, 0.6858, 0.5]], "relaxed_in": "r²SCAN+rVV10", "starting_structure": "a guess, made by putting other elements into another crystal's structure, and relaxing or resizing it with learned potentials"}, "ground_state": {"method": "r²SCAN+rVV10", "program": "dft", "energy_above_hull_meV_per_atom": 4, "magnetic_order": "none"}, "notes_on_the_results": {"notes": ["Without the coupling, the valence edge at the zone-boundary point k = (0, 0, 0.5) has three levels within 80 meV. With it, the second pair of levels there lies 57 meV lower than the first, and the third 110 meV lower. The closest fit to one threefold level has a split-off energy of 63 meV. That doesn't count as a value, since without the coupling another level lies only 22 meV beyond them, and may be among those pairs.", "Without the coupling, the conduction edge isn't a threefold level that lies clear of the other bands, so it gets no split-off energy.", "The remaining notes are on the crystal's structure and ground state.", "Learned potentials relaxed some other structures of this formula and put them higher, and DFT didn't calculate them, so one may still be lower."]}, "run_times": {"this_property": ["r²SCAN single point, 2 runs (14 atoms): 6 s (30 k-points) and 14 s (135 k-points) on 4 vCPUs (AMD EPYC).", "r²SCAN single point with band energies (14 atoms, 30 k-points, bands at 67 k-points): 6 s on 16 vCPUs (AMD EPYC).", "r²SCAN single point with band energies, 2 runs (14 atoms, 30 k-points): 9 s (bands at 13 k-points) and 10 s (bands at 26 k-points) on 4 vCPUs (AMD EPYC).", "r²SCAN+SOC single point with band energies (14 atoms, 30 k-points, with a search for the band edges over many further k-points): 9 s on 16 vCPUs (AMD EPYC).", "Together these used 6.6 vCPU-minutes."]}}